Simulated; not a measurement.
{"formula": "Pd4Ag2Au5", "space_group": "P-1", "property": "orbital make-up of the electronic states", "method": {"name": "r²SCAN, with Löwdin's projections of the states", "program": "our DFT code", "known_error": "In our tests on 61 crystals, our DFT code and VASP agreed within 0.05 eV on a centre and 1 point on a share nine times in ten, but another choice of orbitals often changes a share by 10 to 60% of itself, and typically moves a centre by 0.1 eV, or by 0.3 for an early metal's d and 0.7 for a metal's p."}, "notes": ["Our DFT code projects the states on free atoms' orbitals, made orthogonal by Löwdin's method, and our own script averages over energy, so counts and shares are approximate.", "A shell's centre is the mean energy of the middle 80% of its filled states, over all its element's atoms, and its marks are the means around their 10% and 90% points. Its count includes its share of the bonds, so a formally empty shell has one too.", "Energies are from the Fermi level, and states are counted down to −12 eV. A shell may have gaps between its marks, so its centre is a mean and needn't be a level. Weight in a distant band can pull a mark far out, and the centre too.", "Densities of states are of both spins, and are converged to about 5%, except beside narrow peaks and in dips. Those at the Fermi level are averaged over about 0.1 eV, so beside a steep edge they take in its tail.", "These states are calculated without spin–orbit coupling, which would split Au 5d."], "caution": "Some of these results are doubtful; see the notes after them.", "values": {"filled_shells": {"Pd 4d": {"electrons_per_atom": 9.5, "centre_eV": -2.08, "lower_mark_eV": -4.7, "upper_mark_eV": -0.7}, "Ag 4d": {"electrons_per_atom": 9.8, "centre_eV": -4.37, "lower_mark_eV": -5.8, "upper_mark_eV": -2.4}, "Au 5d": {"electrons_per_atom": 9.7, "centre_eV": -4.09, "lower_mark_eV": -5.8, "upper_mark_eV": -1.7}}, "states_at_the_fermi_level_per_eV_per_atom": 0.28, "mean_states_per_eV_per_atom_in_ranges_from_the_fermi_level": {"−1.5 to 0 eV": 1.22, "−0.3 to 0 eV": 0.29, "0 to 0.3 eV": 0.3, "0 to 1.5 eV": 0.27}, "shares_at_the_fermi_level_percent": {"Pd 4d": 42, "Au 5d": 13, "Ag 4d": 3, "the rest": 43}, "states_at_the_fermi_level_per_eV_per_atom_of_its_element": {"Pd 4d": 0.32, "Ag 4d": 0.044, "Au 5d": 0.079}}, "structure": {"cell": {"a": 4.938, "b": 4.967, "c": 7.527, "alpha": 89.65, "beta": 83.8, "gamma": 80.27}, "sites": [["Pd", "2i", 0.1845, 0.6352, 0.2717], ["Pd", "2i", 0.4563, 0.0904, 0.1826], ["Ag", "2i", 0.0869, 0.8176, 0.6369], ["Au", "1a", 0, 0, 0], ["Au", "2i", 0.276, 0.4496, 0.9097], ["Au", "2i", 0.3628, 0.272, 0.5456]], "relaxed_in": "r²SCAN", "starting_structure": "a calculated one from the Alexandria database"}, "ground_state": {"method": "r²SCAN", "program": "our DFT code", "energy_above_hull_meV_per_atom": 3, "magnetic_order": "none"}, "notes_on_the_results": {"notes": ["Within 1.5 eV of the Fermi level the density of states, per eV and atom and averaged over about 0.1 eV, is highest (1.79) at −1.15 eV. Within 1.5 eV of the Fermi level it is lowest (0.26) at +0.55 eV.", "The rest of the states lies in shells that aren't named, such as most elements' outer s, or in no orbital, as between the atoms. At the Fermi level it is so large that the named shells are a poor description. Most metals' empty p shells aren't projected on, so their neighbours' counts and shares take in part of that weight."]}, "run_times": {"this_property": ["Our DFT code, r²SCAN single point with density of states (11 atoms, 280 k-points, 1,764-point k-mesh for the density of states): 85 s on 16 vCPUs (AMD EPYC)."]}}